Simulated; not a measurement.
{"formula": "Y2RhGa3", "space_group": "Cm", "property": "orbital make-up of the electronic states", "method": {"name": "r²SCAN, with Löwdin's projections of the states", "program": "our DFT code", "known_error": "In our tests on 61 crystals, our DFT code and VASP agreed within 0.05 eV on a centre and 1 point on a share nine times in ten, but another choice of orbitals often changes a share by 10 to 60% of itself, and typically moves a centre by 0.1 eV, or by 0.3 for an early metal's d and 0.7 for a metal's p."}, "notes": ["Our DFT code projects the states on free atoms' orbitals, made orthogonal by Löwdin's method, and our own script averages over energy, so counts and shares are approximate.", "A shell's centre is the mean energy of the middle 80% of its filled states, over all its element's atoms, and its marks are the means around their 10% and 90% points. Its count includes its share of the bonds, so a formally empty shell has one too.", "Energies are from the Fermi level, and states are counted down to −12 eV, or −17 for Y 4d, Ga 4s and Ga 4p. A shell may have gaps between its marks, so its centre is a mean and needn't be a level. Weight in a distant band can pull a mark far out, and the centre too.", "Densities of states are of both spins, and are converged to about 5%, except beside narrow peaks and in dips. Those at the Fermi level are averaged over about 0.1 eV, so beside a steep edge they take in its tail.", "The rest of the states lies in shells that aren't named, such as most elements' outer s, or in no orbital, as between the atoms. Most metals' empty p shells aren't projected on, so their neighbours' counts and shares take in part of that weight.", "The d shell of Y is wide enough to take in part of the neighbours' states, so its weight in the filled states and at the Fermi level can be too high."], "values": {"filled_shells": {"Y 4d": {"electrons_per_atom": 2.0, "centre_eV": -2.39, "lower_mark_eV": -6.6, "upper_mark_eV": -0.3}, "Rh 4d": {"electrons_per_atom": 8.4, "centre_eV": -2.39, "lower_mark_eV": -3.6, "upper_mark_eV": -1.1}, "Ga 4s": {"electrons_per_atom": 1.1, "centre_eV": -6.75, "lower_mark_eV": -9.1, "upper_mark_eV": -2.7}, "Ga 4p": {"electrons_per_atom": 2.2, "centre_eV": -2.82, "lower_mark_eV": -6.8, "upper_mark_eV": -0.6}}, "states_at_the_fermi_level_per_eV_per_atom": 0.58, "mean_states_per_eV_per_atom_in_ranges_from_the_fermi_level": {"−1.5 to 0 eV": 0.59, "−0.3 to 0 eV": 0.52, "0 to 0.3 eV": 0.56, "0 to 1.5 eV": 0.5}, "shares_at_the_fermi_level_percent": {"Y 4d": 45, "Ga 4p": 32, "Rh 4d": 14, "Ga 4s": 3, "the rest": 6}, "states_at_the_fermi_level_per_eV_per_atom_of_its_element": {"Y 4d": 0.79, "Rh 4d": 0.48, "Ga 4s": 0.039, "Ga 4p": 0.37}}, "structure": {"cell": {"a": 10.394, "b": 4.277, "c": 7.095, "beta": 131.55}, "sites": [["Y", "2a", 0, 0, 0], ["Y", "2a", 0.094, 0, 0.6014], ["Rh", "2a", 0.3865, 0, 0.6016], ["Ga", "2a", 0.3807, 0, 0.2087], ["Ga", "2a", 0.7029, 0, 0.0015], ["Ga", "2a", 0.7162, 0, 0.4158]], "relaxed_in": "r²SCAN", "starting_structure": "a calculated one from the Alexandria database"}, "ground_state": {"method": "r²SCAN", "program": "our DFT code", "energy_above_hull_meV_per_atom": 37, "magnetic_order": "none"}, "notes_on_the_results": {"notes": ["Within 1.5 eV of the Fermi level the density of states, per eV and atom and averaged over about 0.1 eV, is highest (0.78) at +0.80 eV. It stays above half of that from +0.48 to +1.03 eV. Within 1.5 eV of the Fermi level it is lowest (0.38) at +1.10 eV."]}, "run_times": {"this_property": ["Our DFT code, r²SCAN single point with density of states (6 atoms, 10×10×10 k-mesh, 18×18×18 k-mesh for the density of states): 79 s on 16 vCPUs (AMD EPYC)."]}}